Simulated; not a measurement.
{"formula": "NpCl4", "space_group": "C2/m", "property": "magnetic ground state among collinear orders", "method": {"name": "r²SCAN+rVV10", "program": "dft", "known_error": "On compounds of Ce, Yb and the actinides in our tests, it told rightly whether a magnet has a net moment or is an antiferromagnet in 29 of 41, and gave moments to 30 of 43 that have no magnetic order."}, "notes": ["The moments are spins alone, and a site's is that within a sphere whose radius is about 0.4 of its atom's shortest bond.", "A label such as Cl2 counts that element's sites, in the structure's order.", "The values with spin–orbit coupling rest on a further run, with no atom moved and the spins started along c. All the others leave it out. A small change in an actinide's spin doesn't show that the coupling matters little.", "A partly filled 5f shell has several states in r²SCAN, and a calculation can end in one that is up to 0.1 eV per atom above the lowest, with another gap and another ranking of the magnetic orders.", "The moments on neptunium are the spins alone, without the orbital moment, which opposes the spin and is usually as large or larger. The real moments on neptunium, and their order, may be quite different, or they may vanish.", "r²SCAN puts the filled 5f levels of neptunium too high and the empty ones too low, so the real gap may be much wider than r²SCAN's, as it was by 1.5 to 2 eV in our tests of three dioxides."], "caution": "Some of these results are doubtful; see the notes after them.", "structure": {"cell": {"a": 10.815, "b": 8.303, "c": 6.18, "beta": 105.73}, "sites": [["Np", "4i", 0.2016, 0, 0.4606], ["Cl", "4i", 0.069, 0, 0.768], ["Cl", "4i", 0.3638, 0, 0.2437], ["Cl", "8j", 0.1439, 0.2929, 0.2567]], "relaxed_in": "r²SCAN+rVV10", "starting_structure": "a guess, made by putting other elements into another crystal's structure, and relaxing or resizing it with learned potentials"}, "values": {"magnetic_order": "ferromagnetic", "kind_of_order_is_decided_in_this_method": false, "net_moment_μB_per_formula_unit": 3.0, "magnetisation_T": 0.26, "site_moments_μB": {"Np": 2.81, "Cl2": -0.05}, "with_spin_orbit": {"sizes_of_spin_moments_μB": {"Np": 2.67}, "net_spin_moment_μB_per_formula_unit": 2.87}, "without_it_on_the_same_k_points": {"sizes_of_spin_moments_μB": {"Np": 2.81}, "net_spin_moment_μB_per_formula_unit": 3.0}, "list_of_orders": [{"order": "parallel spins", "energy_meV_per_magnetic_atom": 0}, {"order": "spins opposed in none of the Np–Np pairs at 4.28 Å, none at 4.52 Å and all at 6.16 Å", "energy_meV_per_magnetic_atom": 0.3}, {"order": "spins opposed in none of the Np–Np pairs at 4.28 Å, half at 4.52 Å and none at 6.16 Å", "energy_meV_per_magnetic_atom": 0.9}, {"order": "spins opposed in none of the Np–Np pairs at 4.28 Å, all at 4.52 Å and all at 6.16 Å", "energy_meV_per_magnetic_atom": 1.7}, {"order": "spins opposed in all of the Np–Np pairs at 4.28 Å, none at 4.52 Å and all at 6.16 Å", "energy_meV_per_magnetic_atom": 4.3}]}, "ground_state": {"method": "r²SCAN+rVV10", "program": "dft", "energy_above_hull_meV_per_atom": 9}, "notes_on_the_results": {"notes": ["By their coarse meshes of k-points, the list's energies can be several meV off.", "The crystal's relaxation moved far from the starting structure.", "The crystal lies 9 meV per atom above another structure of this formula, one built by analogy with a form of ThCl₄, in space group I4_1/a.", "The magnetic order is undecided, since the lowest states are too close to rank with confidence. One of them has opposed spins and no net moment, and the values are for another.", "This is the lowest state found from 19 collinear starts. The list's distances and energies, per Np, are from rougher runs with fewer k-points, on the structure relaxed from parallel spins. With the full k-points, and relaxed only where that promised a gain, the best other state lies 0.3 meV per Np higher. In the rougher runs, an opposed order at +2.3 meV per Np has a gap in r²SCAN+rVV10 that is 0.15 eV wider than parallel spins'. The list leaves out further states, from +2.1 up."]}}